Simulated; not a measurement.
{"formula": "Na2LiNpO4", "space_group": "P2/m", "property": "effective masses", "method": {"name": "r²SCAN without spin–orbit coupling or phonons, as the bare bands' conductivity masses, averaged over each edge's carriers at 300 K", "program": "The DFT code and BoltzTraP2 26.3.1"}, "notes": ["A carrier's mass is the harmonic mean over directions.", "The distance to the next band is the least at one k-point, among the states within 0.1 eV of the edge.", "A density-of-states mass is that of one band with both spins which would hold as many carriers.", "The moments are held in their order, which a real crystal may have lost at 300 K. Another order, even of nearly the same energy, can halve or double a heavy mass.", "Values are capped at 50 mₑ. A heavier mass is only rough, and the interpolation's noise can make it far too light.", "In reality an actinide's 5f bands are much changed by spin–orbit coupling and by correlation, which are left out, so the figures for any edge that is made of them are only a rough guide.", "Coordinates of k are in the reciprocal axes of the conventional cell.", "The remaining notes are on the crystal's structure and ground state.", "A partly filled 5f shell has several states in r²SCAN, and a calculation can end in one that is up to 0.1 eV per atom above the lowest, with another gap and another ranking of the magnetic orders.", "The ground state's moments on neptunium are the spins alone, without the orbital moments that spin–orbit coupling brings. The real moments on neptunium, and their order, may be quite different, or they may vanish.", "r²SCAN puts the filled 5f levels of neptunium too high and the empty ones too low, so the real gap may be much wider than r²SCAN's, as it was by 1.5 to 2 eV in our tests of three dioxides.", "r²SCAN can choose the wrong magnetic order, or give one to a crystal that really has none."], "caution": "Some of these results are doubtful; see the notes after them.", "structure": {"cell": {"a": 5.344, "b": 3.444, "c": 5.638, "beta": 105.53}, "sites": [["Na", "1a", 0, 0, 0], ["Na", "1e", 0.5, 0.5, 0], ["Li", "1f", 0, 0.5, 0.5], ["Np", "1g", 0.5, 0, 0.5], ["O", "2m", 0.2722, 0, 0.7234], ["O", "2n", 0.2624, 0.5, 0.2933]], "relaxed_in": "r²SCAN", "starting_structure": "a calculated one from the Alexandria database"}, "values": {"electron_mass_mₑ": 8.6, "electron_masses_by_direction_mₑ": {"along b": 2.9, "along c": "over 50", "normal to the bc plane": "over 50"}, "electron_density_of_states_mass_mₑ": 18, "effective_density_of_conduction_states_at_300_K_per_cm3": 2e+21, "conduction_bottom_at": "near k = (0.49, 0.31, −0.47)", "distance_to_the_next_conduction_band_of_its_spin_eV": 0.12, "distance_to_the_conduction_bottom_of_the_other_spin_eV": 0.46, "hole_mass_mₑ": 21, "hole_masses_by_direction_mₑ": {"along b": 7.3, "along a": "over 50", "normal to the ab plane": "over 50"}, "hole_density_of_states_mass_mₑ": 18, "effective_density_of_valence_states_at_300_K_per_cm3": 1.9e+21, "valence_top_at": "zone-boundary point k = (0.5, 0, −0.5)", "distance_to_the_next_valence_band_of_its_spin_eV": 0.47, "distance_to_the_valence_top_of_the_other_spin_eV": 1.68}, "ground_state": {"method": "r²SCAN", "program": "dft", "energy_above_hull_meV_per_atom": 21, "magnetic_order": "ferromagnetic", "kind_of_order_is_decided_in_this_method": false}, "notes_on_the_results": {"notes": ["Electrons, whose edge lies at a point near k = (0.49, 0.31, −0.47): 2.91 mₑ along b, 210 along c and 430 normal to the bc plane, with a harmonic mean of 8.57. Their density-of-states mass, that of one band with both spins which would hold as many carriers as all their valleys do, is 18.3 mₑ. At the edge's own wavevector, the next band of its spin lies 0.27 eV higher. Among the states within 0.1 eV of the edge, that vertical distance falls to about 0.12 eV. The other spin's edge lies about 0.46 eV higher.", "Holes, whose edge lies at the zone-boundary point k = (0.5, 0, −0.5): 7.26 mₑ along b, 130 along a and 1600 normal to the ab plane, with a harmonic mean of 20.6. Their density-of-states mass, that of one band with both spins which would hold as many carriers as all their valleys do, is 17.8 mₑ. At the edge's own wavevector, the next band of its spin lies 0.65 eV lower. Among the states within 0.1 eV of the edge, that vertical distance falls to about 0.47 eV. The other spin's edge lies about 1.68 eV lower.", "HSE06 puts the conduction bottom at zone-boundary point k = (0.5, 0.5, 0), so the electrons' masses may differ from these.", "HSE06 puts the valence top near k = (0.01, 0.24, 0.47), so the holes' masses may differ from these.", "The gap of these bands, 1.20 eV, is well under HSE06's, 3.33, so their edges may be other states than the real ones, or have other shapes.", "The remaining notes are on the crystal's structure and ground state.", "The magnetic order is undecided, since the lowest states are too close to rank with confidence."], "on_the_method": {"known_error": "We have no test on magnets or on bands as narrow as its electrons' and holes', whose masses depend strongly on the functional, and whose real carriers often hop as small polarons."}}, "run_times": {"this_property": ["r²SCAN single point with band energies, 6 runs (8 atoms, 432 k-points, spin-polarised): from 18 s (bands at 55 k-points) to 40 s (bands at 303 k-points) on 16 vCPUs (Intel Xeon), summing to 2.9 min.", "BoltzTraP2, band interpolation and Boltzmann transport (8 atoms, 5 bands, 466 irreducible k-points): 11 s on 4 vCPUs (AMD EPYC).", "Together these used 48 vCPU-minutes."]}}